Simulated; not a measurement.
{"material": "ScAl₃ on Si(111)", "family": "metallic compounds on silicon and germanium", "design": {"semiconductor": "Si", "face": "(111)", "contact": "ScAl3"}, "name": "ScAl₃ on Si(111)", "semiconductor": "Si", "semiconductor_face": "(111)", "contact": "ScAl3", "contact_structure": "Cu₃Au type", "contact_space_group": "Pm-3m", "spin": "none, so any magnetic order is left out", "terminating_element": null, "segregated_element": null, "method": "Periodic cells of alternating semiconductor and contact, each with two interfaces and its own orientation of the contact, which takes the strain. The learned potential PET-MAD chose each cell's endings and arrangement. Our DFT code then relaxed all but the semiconductor's middle in r²SCAN (PAW, 480 eV). A barrier joins r²SCAN's Fermi level to the bulk's HSE06 band edges through the electrostatic potential in that middle, with spin–orbit coupling in the valence edge. It and the interface energy are means of the cell's two interfaces. The interface energy is against the bulk semiconductor and the strained contact, whose strain energy is the learned potential's, at the chemical potentials given, which are in the middle of any range that is left free, and against the pure element for any added atoms. That with no reservoir has each cell at the potentials that favour it least, of those that the two crystals allow. A relaxation has settled once its forces are under 0.12 eV/Å and the next step promises under 0.03 eV, or once they are under 0.35 eV/Å and two steps have gained under 0.03 eV.", "check_against_measurements": {"summary": "This method failed its comparison with measurements on such contacts. Against published barriers of 12 compound contacts on Si and Ge, half of them sputtered nitrides and most with one reading, it was 0.30 eV off (root mean square). The difference between two contacts was 0.36 eV off, which is worse than the 0.26 eV of predicting none, and had the right sign in only 7 of 18 pairs that differ by 0.2 eV or more. Three of the nitrides, including the worst miss, had an amorphous layer at the interface, which the calculation lacks, but it fails without them too. SiGe and interface energies are unchecked. So these values are this method's, and aren't known to be a real contact's.", "properties": {}}, "notes": ["every interface is clean and at 0 K; the search lets the outer 3 to 4 Å of each crystal mix, which for a reactive metal can take up most or all of the contact, as that may be only 11 Å thick", "the search is short and can miss the lowest arrangement, and the barriers have no image lowering or band bending", "the k-mesh is shifted to leave out the zone's centre, so states at a band's very edge aren't sampled; a negative barrier means that the Fermi level lies in the band, and its size is rough", "VASP supplied the band edges' small steps from the k-mesh to the true extrema, and the spin–orbit shift"], "electron_barrier_eV": 0.59, "hole_barrier_eV": 0.53, "hse06_band_gap_eV": 1.12, "interface_energy_J_per_m2": 0.94, "interface_energy_with_no_reservoir_J_per_m2": 1.02, "values_are": "means over the cells", "cells_without_a_result": 0, "barrier_standard_error_eV": 0.08, "barrier_standard_error_is": "from the 0.14 eV by which such a contact's cells usually scatter", "chemical_potentials_against_the_elements_eV": {"Si": 0.0, "Sc": -0.98, "Al": -0.33}, "cells": [{"contact_face": "(111)", "contact_strains_percent": [1.7, 1.7], "area_angstrom2": 89.7, "formula": "Al52Sc19Si113", "electron_barrier_eV": 0.54, "hole_barrier_eV": 0.58, "interface_energy_J_per_m2": 0.93, "k_mesh": [4, 4, 1], "largest_force_eV_per_angstrom": 0.046, "relaxation_settled": true, "thickest_mixed_layer_angstrom": 0.2, "contact_atoms": 71, "contact_atoms_over_3.6_angstrom_from_the_semiconductors": 45, "structure_from_the_learned_potential": {"lattice_angstrom": [[-1.923, 9.993, 0.0], [-7.693, -6.662, 0.0], [0.608, 2.713, 39.34]], "species": ["Al", "Al", "Al", "Al", "Al", "Al", "Al", "Sc", "Al", "Sc", "Al", "Sc", "Sc", "Al", "Al", "Al", "Al", "Al", "Al", "Sc", "Al", "Al", "Sc", "Sc", "Si", "Si", "Si", "Si", "Si", "Si", "Si", "Si", "Si", "Si", "Si", "Si", "Si", "Si", "Si", "Si", "Si", "Si", "Si", "Si", "Si", "Si", "Si", "Si", "Si", "Si", "Si", "Si", "Si", "Si", "Si", "Si", "Si", "Si", "Si", "Si", "Si", "Si", "Si", "Si", "Si", "Si", "Si", "Si", "Si", "Si", "Si", "Si", "Si", "Si", "Si", "Si", "Si", "Si", "Si", "Si", "Si", "Si", "Si", "Si", "Si", "Si", "Si", "Si", "Si", "Si", "Si", "Si", "Si", "Si", "Si", "Si", "Si", "Si", "Si", "Si", "Si", "Si", "Si", "Si", "Si", "Si", "Si", "Si", "Si", "Si", "Si", "Si", "Si", "Si", "Si", "Si", "Si", "Si", "Si", "Si", "Si", "Si", "Si", "Si", "Si", "Si", "Si", "Si", "Si", "Si", "Si", "Si", "Si", "Si", "Si", "Si", "Sc", "Sc", "Al", "Al", "Al", "Al", "Al", "Al", "Al", "Si", "Al", "Sc", "Sc", "Sc", "Sc", "Al", "Al", "Al", "Al", "Al", "Al", "Al", "Al", "Al", "Al", "Al", "Al", "Al", "Al", "Al", "Sc", "Sc", "Sc", "Al", "Al", "Al", "Al", "Al", "Al", "Al", "Al", "Al", "Sc", "Sc", "Sc", "Al", "Al", "Al"], "cartesian_positions_angstrom": [[-5.158, 2.035, -16.214], [-4.156, 4.829, -16.203], [-2.248, 2.602, -16.201], [-0.353, 0.363, -16.172], [-4.208, -2.929, -16.152], [-3.228, 7.629, -16.132], [-7.083, -3.509, -16.112], [-1.304, 5.376, -16.217], [-8.041, 1.467, -16.051], [-3.246, -0.155, -16.172], [-6.144, -0.73, -16.024], [-7.053, 4.284, -16.137], [-3.881, 3.149, -13.932], [-6.89, -5.187, -13.862], [-6.743, 2.524, -13.858], [-5.643, 5.423, -13.863], [-1.975, 1.033, -13.84], [-2.892, 5.966, -13.835], [-2.892, -1.847, -13.796], [-2.026, 8.812, -13.724], [-0.983, 3.69, -13.784], [-4.878, 0.386, -13.757], [-5.739, -2.561, -13.688], [-7.73, -0.191, -13.301], [-7.586, -4.328, -11.512], [-7.716, 2.19, -11.484], [-1.944, -1.107, -11.468], [-3.817, 2.132, -11.445], [-1.966, 5.536, -11.455], [-5.753, -1.018, -11.394], [-5.769, 5.588, -11.401], [-7.682, -6.601, -10.713], [-5.758, 3.315, -10.68], [-1.916, 3.309, -10.66], [-3.839, 6.682, -10.573], [-5.728, -3.257, -10.565], [-3.819, -0.004, -10.543], [-7.729, 0.001, -10.538], [-9.61, 3.332, -8.308], [-5.771, 3.329, -8.293], [-1.908, 3.321, -8.278], [-3.843, 6.652, -8.227], [-5.762, -3.311, -8.217], [-3.828, -0.002, -8.206], [-7.699, 0.002, -8.203], [-7.689, 4.438, -7.481], [-3.841, 4.422, -7.474], [-1.898, 1.112, -7.466], [-5.761, 1.121, -7.464], [-1.932, 7.787, -7.462], [-7.7, -2.228, -7.454], [-3.832, -2.222, -7.442], [-7.693, -2.221, -5.104], [-1.923, 7.773, -5.104], [-5.77, 1.11, -5.104], [-7.693, 4.442, -5.104], [-1.923, 1.11, -5.104], [-3.846, 4.442, -5.104], [-3.846, -2.221, -5.104], [-5.77, -1.11, -4.318], [-7.693, 2.221, -4.318], [-3.846, 2.221, -4.318], [-5.77, 5.552, -4.318], [-7.693, -4.442, -4.318], [-1.923, 5.552, -4.318], [-1.923, -1.11, -4.318], [-5.77, -1.11, -1.963], [-7.693, 2.221, -1.963], [-3.846, 2.221, -1.963], [-5.77, 5.552, -1.963], [-7.693, -4.442, -1.963], [-1.923, 5.552, -1.963], [-1.923, -1.11, -1.963], [-3.846, 0.0, -1.178], [-5.77, 3.331, -1.178], [-1.923, 3.331, -1.178], [-3.846, 6.662, -1.178], [-5.77, -3.331, -1.178], [-7.693, 0.0, -1.178], [-1.923, 9.993, -1.178], [-3.846, 0.0, 1.178], [-5.77, 3.331, 1.178], [-1.923, 3.331, 1.178], [-3.846, 6.662, 1.178], [-5.77, -3.331, 1.178], [-7.693, 0.0, 1.178], [-1.923, 9.993, 1.178], [-1.923, 1.11, 1.963], [-3.846, 4.442, 1.963], [-7.693, -2.221, 1.963], [-1.923, 7.773, 1.963], [-3.846, -2.221, 1.963], [-5.77, 1.11, 1.963], [-7.693, 4.442, 1.963], [-1.923, 1.11, 4.318], [-3.846, 4.442, 4.318], [-7.693, -2.221, 4.318], [-1.923, 7.773, 4.318], [-3.846, -2.221, 4.318], [-5.77, 1.11, 4.318], [-7.693, 4.442, 4.318], [-7.693, -4.442, 5.104], [-1.923, 5.552, 5.104], [-5.77, -1.11, 5.104], [-7.693, 2.221, 5.104], [-1.923, -1.11, 5.104], [-3.846, 2.221, 5.104], [-5.77, 5.552, 5.104], [-5.768, 5.558, 7.445], [-3.863, 2.209, 7.456], [-1.919, 5.549, 7.461], [-7.712, 2.221, 7.469], [-1.929, -1.1, 7.47], [-5.779, -1.114, 7.47], [-7.693, -4.459, 7.475], [-3.849, 6.666, 8.218], [-1.94, 3.314, 8.211], [-5.784, 3.342, 8.223], [-5.757, -3.343, 8.241], [-3.861, -0.003, 8.265], [-7.697, 0.008, 8.262], [-9.626, 3.32, 8.306], [-3.858, 6.666, 10.568], [-1.934, 3.344, 10.552], [-5.788, 3.369, 10.586], [-5.761, -3.321, 10.6], [-3.87, 0.016, 10.645], [-7.698, -0.016, 10.632], [-1.958, 9.972, 10.714], [-7.697, -2.266, 11.393], [-3.859, 4.455, 11.409], [-5.794, 1.182, 11.455], [-1.965, 1.161, 11.466], [-3.836, -2.216, 11.48], [-1.951, 7.701, 11.482], [-7.695, 4.45, 11.488], [-5.792, 3.602, 13.583], [-1.894, -0.824, 13.642], [-4.914, 6.415, 13.751], [-3.859, 1.357, 13.753], [-8.668, 3.205, 13.759], [-5.891, -4.105, 13.773], [-0.941, 2.018, 13.761], [-4.877, -1.329, 13.791], [-2.955, 4.319, 13.776], [-2.078, 6.912, 13.793], [-6.669, 0.834, 13.797], [-7.8, -1.827, 14.005], [-8.411, 1.395, 16.038], [-2.59, 2.584, 16.106], [-4.556, -3.007, 16.157], [-7.415, 4.196, 16.054], [-5.475, 1.991, 16.065], [-4.578, 4.747, 16.064], [-3.551, -0.224, 16.073], [-0.703, 0.316, 16.074], [-3.61, 7.557, 16.076], [-7.413, -3.582, 16.192], [-6.428, -0.771, 16.198], [-1.684, 5.326, 16.233], [-4.224, 3.106, 18.454], [-2.294, 8.653, 18.446], [-6.139, -2.45, 18.51], [-1.338, 3.657, 18.502], [-7.106, 2.534, 18.432], [-3.256, -1.88, 18.476], [-5.159, 0.338, 18.483], [-3.296, 5.891, 18.45], [-7.096, -5.242, 18.476], [-2.284, 0.883, 18.458], [-8.064, -0.213, 18.488], [-6.151, 5.308, 18.476], [-6.773, 0.877, 20.823], [-4.874, 6.429, 20.81], [-1.018, 1.993, 20.826], [-3.908, 1.439, 20.832], [-1.975, 6.989, 20.782], [-5.819, -4.13, 20.85], [-7.73, -1.893, 20.842], [-5.842, 3.633, 20.83], [-1.973, -0.772, 20.834], [-4.852, -1.34, 20.845], [-2.942, 4.213, 20.803], [-8.708, 3.106, 20.816]]}, "structure_relaxed_in_r2scan": {"lattice_angstrom": [[-1.923, 9.993, 0.0], [-7.693, -6.662, 0.0], [0.588, 2.702, 39.322]], "species": ["Al", "Al", "Al", "Al", "Al", "Al", "Al", "Sc", "Al", "Sc", "Al", "Sc", "Sc", "Al", "Al", "Al", "Al", "Al", "Al", "Sc", "Al", "Al", "Sc", "Sc", "Si", "Si", "Si", "Si", "Si", "Si", "Si", "Si", "Si", "Si", "Si", "Si", "Si", "Si", "Si", "Si", "Si", "Si", "Si", "Si", "Si", "Si", "Si", "Si", "Si", "Si", "Si", "Si", "Si", "Si", "Si", "Si", "Si", "Si", "Si", "Si", "Si", "Si", "Si", "Si", "Si", "Si", "Si", "Si", "Si", "Si", "Si", "Si", "Si", "Si", "Si", "Si", "Si", "Si", "Si", "Si", "Si", "Si", "Si", "Si", "Si", "Si", "Si", "Si", "Si", "Si", "Si", "Si", "Si", "Si", "Si", "Si", "Si", "Si", "Si", "Si", "Si", "Si", "Si", "Si", "Si", "Si", "Si", "Si", "Si", "Si", "Si", "Si", "Si", "Si", "Si", "Si", "Si", "Si", "Si", "Si", "Si", "Si", "Si", "Si", "Si", "Si", "Si", "Si", "Si", "Si", "Si", "Si", "Si", "Si", "Si", "Si", "Sc", "Sc", "Al", "Al", "Al", "Al", "Al", "Al", "Al", "Si", "Al", "Sc", "Sc", "Sc", "Sc", "Al", "Al", "Al", "Al", "Al", "Al", "Al", "Al", "Al", "Al", "Al", "Al", "Al", "Al", "Al", "Sc", "Sc", "Sc", "Al", "Al", "Al", "Al", "Al", "Al", "Al", "Al", "Al", "Sc", "Sc", "Sc", "Al", "Al", "Al"], "cartesian_positions_angstrom": [[-5.146, 2.057, -16.211], [-4.155, 4.827, -16.215], [-2.232, 2.623, -16.208], [-0.338, 0.398, -16.184], [-4.197, -2.91, -16.149], [-3.201, 7.658, -16.125], [-7.085, -3.489, -16.131], [-1.311, 5.393, -16.214], [-8.024, 1.474, -16.043], [-3.239, -0.127, -16.159], [-6.15, -0.703, -16.02], [-7.038, 4.287, -16.119], [-3.868, 3.174, -13.933], [-6.863, -5.145, -13.876], [-6.738, 2.559, -13.853], [-5.638, 5.432, -13.85], [-1.943, 1.063, -13.876], [-2.88, 5.974, -13.856], [-2.878, -1.82, -13.813], [-2.004, 8.851, -13.744], [-0.969, 3.726, -13.828], [-4.879, 0.4, -13.773], [-5.742, -2.519, -13.742], [-7.736, -0.17, -13.32], [-7.61, -4.368, -11.528], [-7.724, 2.198, -11.486], [-1.954, -1.14, -11.463], [-3.826, 2.122, -11.45], [-1.991, 5.536, -11.469], [-5.772, -1.024, -11.428], [-5.768, 5.58, -11.387], [-7.699, -6.613, -10.682], [-5.765, 3.308, -10.652], [-1.911, 3.308, -10.663], [-3.845, 6.665, -10.539], [-5.749, -3.273, -10.586], [-3.832, -0.021, -10.548], [-7.74, 0.001, -10.549], [-9.619, 3.32, -8.291], [-5.777, 3.324, -8.276], [-1.917, 3.313, -8.279], [-3.852, 6.645, -8.208], [-5.771, -3.313, -8.23], [-3.834, -0.007, -8.21], [-7.704, -0.007, -8.204], [-7.698, 4.438, -7.481], [-3.844, 4.414, -7.468], [-1.905, 1.107, -7.461], [-5.765, 1.114, -7.462], [-1.935, 7.778, -7.457], [-7.706, -2.236, -7.457], [-3.842, -2.226, -7.441], [-7.693, -2.221, -5.104], [-1.923, 7.773, -5.104], [-5.77, 1.11, -5.104], [-7.693, 4.442, -5.104], [-1.923, 1.11, -5.104], [-3.846, 4.442, -5.104], [-3.846, -2.221, -5.104], [-5.77, -1.11, -4.318], [-7.693, 2.221, -4.318], [-3.846, 2.221, -4.318], [-5.77, 5.552, -4.318], [-7.693, -4.442, -4.318], [-1.923, 5.552, -4.318], [-1.923, -1.11, -4.318], [-5.77, -1.11, -1.963], [-7.693, 2.221, -1.963], [-3.846, 2.221, -1.963], [-5.77, 5.552, -1.963], [-7.693, -4.442, -1.963], [-1.923, 5.552, -1.963], [-1.923, -1.11, -1.963], [-3.846, 0.0, -1.178], [-5.77, 3.331, -1.178], [-1.923, 3.331, -1.178], [-3.846, 6.662, -1.178], [-5.77, -3.331, -1.178], [-7.693, 0.0, -1.178], [-1.923, 9.993, -1.178], [-3.846, 0.0, 1.178], [-5.77, 3.331, 1.178], [-1.923, 3.331, 1.178], [-3.846, 6.662, 1.178], [-5.77, -3.331, 1.178], [-7.693, 0.0, 1.178], [-1.923, 9.993, 1.178], [-1.923, 1.11, 1.963], [-3.846, 4.442, 1.963], [-7.693, -2.221, 1.963], [-1.923, 7.773, 1.963], [-3.846, -2.221, 1.963], [-5.77, 1.11, 1.963], [-7.693, 4.442, 1.963], [-1.923, 1.11, 4.318], [-3.846, 4.442, 4.318], [-7.693, -2.221, 4.318], [-1.923, 7.773, 4.318], [-3.846, -2.221, 4.318], [-5.77, 1.11, 4.318], [-7.693, 4.442, 4.318], [-7.693, -4.442, 5.104], [-1.923, 5.552, 5.104], [-5.77, -1.11, 5.104], [-7.693, 2.221, 5.104], [-1.923, -1.11, 5.104], [-3.846, 2.221, 5.104], [-5.77, 5.552, 5.104], [-5.771, 5.566, 7.448], [-3.862, 2.221, 7.46], [-1.924, 5.55, 7.456], [-7.712, 2.24, 7.456], [-1.936, -1.093, 7.47], [-5.784, -1.105, 7.463], [-7.694, -4.44, 7.468], [-3.845, 6.668, 8.22], [-1.938, 3.322, 8.233], [-5.784, 3.351, 8.236], [-5.759, -3.329, 8.245], [-3.87, 0.008, 8.261], [-7.704, 0.028, 8.224], [-9.626, 3.339, 8.276], [-3.855, 6.686, 10.571], [-1.912, 3.369, 10.584], [-5.787, 3.376, 10.611], [-5.765, -3.301, 10.604], [-3.872, 0.032, 10.639], [-7.692, 0.021, 10.575], [-1.95, 10.0, 10.672], [-7.675, -2.196, 11.402], [-3.856, 4.476, 11.439], [-5.797, 1.178, 11.476], [-1.951, 1.155, 11.479], [-3.826, -2.203, 11.482], [-1.938, 7.735, 11.462], [-7.708, 4.468, 11.524], [-5.791, 3.57, 13.604], [-1.899, -0.872, 13.649], [-4.89, 6.384, 13.755], [-3.852, 1.356, 13.777], [-8.678, 3.163, 13.775], [-5.863, -4.128, 13.788], [-0.946, 1.992, 13.779], [-4.884, -1.355, 13.79], [-2.918, 4.27, 13.789], [-2.011, 6.88, 13.785], [-6.709, 0.789, 13.802], [-7.776, -1.88, 14.029], [-8.399, 1.371, 16.063], [-2.582, 2.554, 16.12], [-4.556, -3.014, 16.153], [-7.421, 4.185, 16.059], [-5.483, 1.971, 16.073], [-4.567, 4.733, 16.065], [-3.554, -0.244, 16.08], [-0.688, 0.297, 16.082], [-3.603, 7.542, 16.079], [-7.408, -3.615, 16.196], [-6.424, -0.782, 16.201], [-1.669, 5.296, 16.232], [-4.223, 3.096, 18.449], [-2.3, 8.642, 18.454], [-6.125, -2.458, 18.503], [-1.33, 3.647, 18.496], [-7.11, 2.527, 18.435], [-3.257, -1.89, 18.471], [-5.162, 0.338, 18.477], [-3.287, 5.88, 18.432], [-7.097, -5.258, 18.474], [-2.286, 0.866, 18.451], [-8.063, -0.233, 18.49], [-6.15, 5.31, 18.466], [-6.787, 0.87, 20.823], [-4.867, 6.431, 20.8], [-1.013, 2.002, 20.817], [-3.911, 1.439, 20.825], [-1.984, 6.98, 20.777], [-5.82, -4.125, 20.839], [-7.735, -1.898, 20.824], [-5.843, 3.64, 20.827], [-1.976, -0.761, 20.84], [-4.859, -1.352, 20.825], [-2.946, 4.224, 20.802], [-8.711, 3.105, 20.818]]}}, {"contact_face": "(111)", "contact_strains_percent": [-0.1, -0.1], "area_angstrom2": 115.3, "formula": "Al70Sc24Si146", "electron_barrier_eV": 0.61, "hole_barrier_eV": 0.51, "interface_energy_J_per_m2": 0.96, "k_mesh": [4, 4, 1], "largest_force_eV_per_angstrom": 0.042, "relaxation_settled": true, "thickest_mixed_layer_angstrom": 0.4, "contact_atoms": 94, "contact_atoms_over_3.6_angstrom_from_the_semiconductors": 58, "structure_from_the_learned_potential": {"lattice_angstrom": [[11.539, 0.0, 0.0], [-5.77, 9.993, 0.0], [1.551, -3.149, 39.534]], "species": ["Al", "Al", "Al", "Al", "Al", "Al", "Al", "Sc", "Al", "Al", "Al", "Al", "Al", "Sc", "Sc", "Sc", "Si", "Sc", "Al", "Sc", "Al", "Sc", "Al", "Al", "Al", "Al", "Al", "Al", "Al", "Al", "Al", "Sc", "Si", "Si", "Si", "Si", "Si", "Si", "Si", "Si", "Si", "Si", "Si", "Si", "Si", "Si", "Si", "Si", "Si", "Si", "Si", "Si", "Si", "Si", "Si", "Si", "Si", "Si", "Si", "Si", "Si", "Si", "Si", "Si", "Si", "Si", "Si", "Si", "Si", "Si", "Si", "Si", "Si", "Si", "Si", "Si", "Si", "Si", "Si", "Si", "Si", "Si", "Si", "Si", "Si", "Si", "Si", "Si", "Si", "Si", "Si", "Si", "Si", "Si", "Si", "Si", "Si", "Si", "Si", "Si", "Si", "Si", "Si", "Si", "Si", "Si", "Si", "Si", "Si", "Si", "Si", "Si", "Si", "Si", "Si", "Si", "Si", "Si", "Si", "Si", "Si", "Si", "Si", "Si", "Si", "Si", "Si", "Si", "Si", "Si", "Si", "Si", "Si", "Si", "Si", "Si", "Si", "Si", "Si", "Si", "Si", "Si", "Si", "Si", "Si", "Si", "Si", "Si", "Si", "Si", "Si", "Si", "Si", "Si", "Si", "Si", "Si", "Si", "Si", "Si", "Si", "Si", "Si", "Si", "Si", "Si", "Si", "Si", "Si", "Si", "Si", "Si", "Si", "Si", "Si", "Si", "Sc", "Al", "Al", "Al", "Al", "Al", "Al", "Al", "Sc", "Sc", "Al", "Al", "Al", "Al", "Sc", "Si", "Sc", "Sc", "Sc", "Al", "Al", "Al", "Al", "Al", "Al", "Sc", "Al", "Al", "Al", "Al", "Al", "Al", "Al", "Al", "Al", "Al", "Al", "Al", "Al", "Al", "Sc", "Sc", "Sc", "Sc", "Al", "Al", "Al", "Al", "Al", "Al", "Al", "Al", "Al", "Al", "Al", "Al", "Sc", "Sc", "Sc", "Sc", "Al", "Al", "Al", "Al"], "cartesian_positions_angstrom": [[7.69, 1.25, -16.257], [9.137, 3.767, -16.25], [6.244, 3.766, -16.249], [0.481, 8.756, -16.215], [3.354, 8.757, -16.213], [-0.965, 6.273, -16.204], [4.805, 6.276, -16.202], [1.918, 6.254, -16.32], [6.244, 8.782, -16.172], [-2.405, 8.784, -16.172], [0.494, 3.75, -16.155], [3.343, 3.749, -16.154], [1.92, 1.296, -16.132], [10.548, 1.258, -16.192], [4.83, 1.259, -16.205], [7.689, 6.278, -16.177], [1.921, 7.921, -14.108], [7.689, 2.903, -13.969], [0.507, 5.462, -13.875], [4.74, 7.929, -13.815], [3.332, 5.465, -13.873], [-0.902, 7.926, -13.812], [6.183, 5.397, -13.854], [-2.343, 5.396, -13.849], [-0.958, 2.977, -13.817], [-3.849, 8.05, -13.812], [4.801, 2.975, -13.82], [0.52, 0.472, -13.778], [3.325, 0.473, -13.79], [9.062, 0.379, -13.75], [6.315, 0.376, -13.752], [1.92, 3.0, -13.617], [1.934, 5.449, -11.567], [0.033, 2.186, -11.487], [3.831, 2.184, -11.486], [3.837, 8.991, -11.432], [0.026, 8.997, -11.434], [7.708, 2.16, -11.394], [5.816, 5.567, -11.41], [-1.951, 5.569, -11.408], [-3.834, 8.798, -11.4], [3.834, 6.678, -10.736], [0.032, 6.682, -10.743], [9.634, 3.321, -10.635], [5.773, 3.317, -10.643], [1.932, 3.293, -10.602], [-5.741, 9.971, -10.593], [-1.933, 9.973, -10.588], [1.934, 10.0, -10.508], [7.702, 6.631, -10.493], [3.842, 6.675, -8.323], [0.016, 6.676, -8.327], [-1.901, 3.334, -8.264], [5.762, 3.332, -8.27], [-5.752, 9.998, -8.233], [1.929, 3.327, -8.237], [-1.929, 9.999, -8.23], [1.929, 9.988, -8.183], [7.698, 6.653, -8.167], [0.007, 4.462, -7.48], [3.852, 4.459, -7.481], [1.928, 7.756, -7.467], [5.759, 7.772, -7.464], [-1.901, 7.772, -7.464], [7.698, 4.415, -7.458], [5.765, 1.12, -7.456], [9.632, 1.12, -7.456], [1.928, 1.112, -7.447], [7.693, 4.442, -5.104], [5.77, 7.773, -5.104], [9.616, 1.11, -5.104], [0.0, 4.442, -5.104], [-1.923, 7.773, -5.104], [1.923, 1.11, -5.104], [3.846, 4.442, -5.104], [1.923, 7.773, -5.104], [5.77, 1.11, -5.104], [-1.923, 5.552, -4.318], [-3.846, 8.883, -4.318], [0.0, 2.221, -4.318], [1.923, 5.552, -4.318], [0.0, 8.883, -4.318], [3.846, 2.221, -4.318], [5.77, 5.552, -4.318], [3.846, 8.883, -4.318], [7.693, 2.221, -4.318], [-1.923, 5.552, -1.963], [-3.846, 8.883, -1.963], [0.0, 2.221, -1.963], [1.923, 5.552, -1.963], [0.0, 8.883, -1.963], [3.846, 2.221, -1.963], [5.77, 5.552, -1.963], [3.846, 8.883, -1.963], [7.693, 2.221, -1.963], [0.0, 6.662, -1.178], [-1.923, 9.993, -1.178], [1.923, 3.331, -1.178], [3.846, 6.662, -1.178], [1.923, 9.993, -1.178], [5.77, 3.331, -1.178], [-3.846, 6.662, -1.178], [0.0, 0.0, -1.178], [-1.923, 3.331, -1.178], [0.0, 6.662, 1.178], [-1.923, 9.993, 1.178], [1.923, 3.331, 1.178], [3.846, 6.662, 1.178], [1.923, 9.993, 1.178], [5.77, 3.331, 1.178], [-3.846, 6.662, 1.178], [5.77, 9.993, 1.178], [-1.923, 3.331, 1.178], [1.923, 7.773, 1.963], [5.77, 1.11, 1.963], [3.846, 4.442, 1.963], [5.77, 7.773, 1.963], [9.616, 1.11, 1.963], [7.693, 4.442, 1.963], [-1.923, 7.773, 1.963], [1.923, 1.11, 1.963], [0.0, 4.442, 1.963], [1.923, 7.773, 4.318], [5.77, 1.11, 4.318], [3.846, 4.442, 4.318], [5.77, 7.773, 4.318], [9.616, 1.11, 4.318], [7.693, 4.442, 4.318], [-1.923, 7.773, 4.318], [1.923, 1.11, 4.318], [0.0, 4.442, 4.318], [3.846, 8.883, 5.104], [7.693, 2.221, 5.104], [5.77, 5.552, 5.104], [-3.846, 8.883, 5.104], [0.0, 2.221, 5.104], [-1.923, 5.552, 5.104], [0.0, 8.883, 5.104], [3.846, 2.221, 5.104], [1.923, 5.552, 5.104], [1.918, 5.551, 7.446], [0.006, 8.876, 7.456], [3.842, 2.232, 7.456], [7.665, 2.205, 7.459], [-1.941, 5.564, 7.464], [-0.0, 2.201, 7.464], [-3.866, 8.873, 7.466], [5.779, 5.559, 7.481], [3.857, 8.89, 7.48], [9.601, 3.324, 8.169], [-1.935, 9.989, 8.184], [1.913, 3.341, 8.229], [0.002, 6.651, 8.232], [3.835, 6.658, 8.237], [1.925, 9.978, 8.267], [5.757, 3.341, 8.267], [-3.849, 6.676, 8.326], [-5.76, 9.986, 8.327], [9.572, 3.314, 10.495], [-1.926, 9.995, 10.51], [1.879, 3.331, 10.586], [-0.029, 6.632, 10.589], [3.795, 6.639, 10.602], [1.905, 9.979, 10.638], [5.743, 3.331, 10.639], [-3.858, 6.69, 10.741], [-5.756, 9.979, 10.742], [-0.088, 4.393, 11.396], [7.71, 4.42, 11.41], [9.6, 1.147, 11.408], [5.707, 1.078, 11.396], [2.014, 1.146, 11.428], [-1.854, 7.841, 11.434], [1.884, 7.73, 11.482], [3.783, 4.438, 11.481], [5.66, 7.715, 11.563], [3.529, 6.487, 13.611], [-0.942, 8.979, 13.75], [3.447, 1.364, 13.75], [0.634, 6.434, 13.78], [2.037, 4.008, 13.782], [2.061, 8.966, 13.82], [-0.764, 4.015, 13.802], [4.946, 3.979, 13.816], [0.604, 1.4, 13.803], [-2.34, 6.504, 13.811], [9.232, 1.383, 13.847], [7.737, 3.983, 13.848], [4.953, 8.939, 13.877], [6.366, 6.491, 13.874], [6.321, 1.438, 13.977], [-3.761, 8.942, 14.102], [9.248, 3.127, 16.175], [0.558, 8.135, 16.196], [3.471, 3.093, 16.188], [2.045, 5.631, 16.127], [4.884, 5.626, 16.153], [3.459, 8.092, 16.152], [0.6, 3.131, 16.163], [-0.845, 5.631, 16.171], [10.685, 0.626, 16.195], [6.34, 8.11, 16.318], [7.799, 5.62, 16.199], [2.019, 0.612, 16.208], [-2.314, 8.12, 16.21], [6.349, 3.129, 16.245], [7.798, 0.616, 16.249], [4.889, 0.61, 16.256], [0.584, 9.78, 18.595], [3.464, 4.788, 18.545], [-5.184, 9.794, 18.605], [-2.297, 4.787, 18.575], [-0.854, 7.278, 18.592], [2.022, 2.292, 18.571], [4.896, 7.275, 18.592], [7.802, 2.293, 18.59], [-2.31, 9.772, 18.596], [0.583, 4.788, 18.545], [3.479, 9.772, 18.561], [6.35, 4.801, 18.569], [2.023, 7.282, 18.556], [4.912, 2.286, 18.585], [-3.732, 7.278, 18.615], [-0.858, 2.293, 18.573], [3.47, 1.439, 20.936], [0.577, 6.454, 20.934], [9.241, 1.464, 20.939], [6.36, 6.452, 20.956], [-3.741, 8.945, 20.982], [-0.861, 3.954, 20.953], [2.023, 8.946, 20.932], [4.918, 3.958, 20.923], [0.597, 1.46, 20.961], [-2.299, 6.452, 20.986], [6.34, 1.457, 20.971], [3.463, 6.439, 20.934], [-0.859, 8.946, 20.975], [2.016, 3.96, 20.917], [4.911, 8.949, 20.948], [7.801, 3.955, 20.96]]}, "structure_relaxed_in_r2scan": {"lattice_angstrom": [[11.539, 0.0, 0.0], [-5.77, 9.993, 0.0], [1.544, -3.09, 39.54]], "species": ["Al", "Al", "Al", "Al", "Al", "Al", "Al", "Sc", "Al", "Al", "Al", "Al", "Al", "Sc", "Sc", "Sc", "Si", "Sc", "Al", "Sc", "Al", "Sc", "Al", "Al", "Al", "Al", "Al", "Al", "Al", "Al", "Al", "Sc", "Si", "Si", "Si", "Si", "Si", "Si", "Si", "Si", "Si", "Si", "Si", "Si", "Si", "Si", "Si", "Si", "Si", "Si", "Si", "Si", "Si", "Si", "Si", "Si", "Si", "Si", "Si", "Si", "Si", "Si", "Si", "Si", "Si", "Si", "Si", "Si", "Si", "Si", "Si", "Si", "Si", "Si", "Si", "Si", "Si", "Si", "Si", "Si", "Si", "Si", "Si", "Si", "Si", "Si", "Si", "Si", "Si", "Si", "Si", "Si", "Si", "Si", "Si", "Si", "Si", "Si", "Si", "Si", "Si", "Si", "Si", "Si", "Si", "Si", "Si", "Si", "Si", "Si", "Si", "Si", "Si", "Si", "Si", "Si", "Si", "Si", "Si", "Si", "Si", "Si", "Si", "Si", "Si", "Si", "Si", "Si", "Si", "Si", "Si", "Si", "Si", "Si", "Si", "Si", "Si", "Si", "Si", "Si", "Si", "Si", "Si", "Si", "Si", "Si", "Si", "Si", "Si", "Si", "Si", "Si", "Si", "Si", "Si", "Si", "Si", "Si", "Si", "Si", "Si", "Si", "Si", "Si", "Si", "Si", "Si", "Si", "Si", "Si", "Si", "Si", "Si", "Si", "Si", "Si", "Sc", "Al", "Al", "Al", "Al", "Al", "Al", "Al", "Sc", "Sc", "Al", "Al", "Al", "Al", "Sc", "Si", "Sc", "Sc", "Sc", "Al", "Al", "Al", "Al", "Al", "Al", "Sc", "Al", "Al", "Al", "Al", "Al", "Al", "Al", "Al", "Al", "Al", "Al", "Al", "Al", "Al", "Sc", "Sc", "Sc", "Sc", "Al", "Al", "Al", "Al", "Al", "Al", "Al", "Al", "Al", "Al", "Al", "Al", "Sc", "Sc", "Sc", "Sc", "Al", "Al", "Al", "Al"], "cartesian_positions_angstrom": [[7.675, 1.16, -16.281], [9.132, 3.677, -16.271], [6.22, 3.675, -16.259], [0.465, 8.664, -16.21], [3.344, 8.667, -16.209], [-0.974, 6.19, -16.205], [4.788, 6.189, -16.203], [1.91, 6.169, -16.345], [6.245, 8.712, -16.187], [-2.428, 8.702, -16.179], [0.473, 3.664, -16.162], [3.338, 3.662, -16.156], [1.905, 1.188, -16.159], [10.533, 1.173, -16.206], [4.816, 1.175, -16.214], [7.676, 6.184, -16.178], [1.914, 7.741, -14.06], [7.682, 2.795, -14.044], [0.511, 5.391, -13.915], [4.722, 7.842, -13.828], [3.321, 5.394, -13.915], [-0.896, 7.832, -13.81], [6.192, 5.297, -13.85], [-2.37, 5.29, -13.847], [-1.005, 2.857, -13.807], [-3.857, 7.94, -13.842], [4.829, 2.854, -13.821], [0.508, 0.36, -13.84], [3.322, 0.36, -13.852], [9.064, 0.306, -13.753], [6.286, 0.316, -13.758], [1.916, 2.91, -13.634], [1.935, 5.491, -11.568], [0.0, 2.221, -11.481], [3.859, 2.225, -11.482], [3.816, 9.02, -11.447], [0.043, 9.032, -11.45], [7.713, 2.286, -11.418], [5.79, 5.608, -11.401], [-1.923, 5.619, -11.405], [-3.839, 8.853, -11.448], [3.813, 6.717, -10.712], [0.052, 6.726, -10.72], [9.638, 3.382, -10.583], [5.769, 3.369, -10.591], [1.928, 3.319, -10.623], [-5.756, 10.001, -10.601], [-1.929, 10.006, -10.602], [1.932, 10.105, -10.539], [7.7, 6.677, -10.526], [3.84, 6.702, -8.301], [0.017, 6.704, -8.306], [-1.896, 3.363, -8.232], [5.756, 3.361, -8.237], [-5.755, 10.017, -8.236], [1.928, 3.346, -8.248], [-1.93, 10.018, -8.237], [1.928, 10.021, -8.205], [7.696, 6.674, -8.192], [0.013, 4.485, -7.473], [3.844, 4.482, -7.474], [1.927, 7.794, -7.465], [5.763, 7.792, -7.464], [-1.909, 7.792, -7.466], [7.698, 4.443, -7.453], [5.763, 1.138, -7.455], [9.63, 1.138, -7.455], [1.926, 1.13, -7.451], [7.693, 4.442, -5.104], [5.77, 7.773, -5.104], [9.616, 1.11, -5.104], [0.0, 4.442, -5.104], [-1.923, 7.773, -5.104], [1.923, 1.11, -5.104], [3.846, 4.442, -5.104], [1.923, 7.773, -5.104], [5.77, 1.11, -5.104], [-1.923, 5.552, -4.318], [-3.846, 8.883, -4.318], [0.0, 2.221, -4.318], [1.923, 5.552, -4.318], [0.0, 8.883, -4.318], [3.846, 2.221, -4.318], [5.77, 5.552, -4.318], [3.846, 8.883, -4.318], [7.693, 2.221, -4.318], [-1.923, 5.552, -1.963], [-3.846, 8.883, -1.963], [0.0, 2.221, -1.963], [1.923, 5.552, -1.963], [0.0, 8.883, -1.963], [3.846, 2.221, -1.963], [5.77, 5.552, -1.963], [3.846, 8.883, -1.963], [7.693, 2.221, -1.963], [0.0, 6.662, -1.178], [-1.923, 9.993, -1.178], [1.923, 3.331, -1.178], [3.846, 6.662, -1.178], [1.923, 9.993, -1.178], [5.77, 3.331, -1.178], [-3.846, 6.662, -1.178], [0.0, 0.0, -1.178], [-1.923, 3.331, -1.178], [0.0, 6.662, 1.178], [-1.923, 9.993, 1.178], [1.923, 3.331, 1.178], [3.846, 6.662, 1.178], [1.923, 9.993, 1.178], [5.77, 3.331, 1.178], [-3.846, 6.662, 1.178], [5.77, 9.993, 1.178], [-1.923, 3.331, 1.178], [1.923, 7.773, 1.963], [5.77, 1.11, 1.963], [3.846, 4.442, 1.963], [5.77, 7.773, 1.963], [9.616, 1.11, 1.963], [7.693, 4.442, 1.963], [-1.923, 7.773, 1.963], [1.923, 1.11, 1.963], [0.0, 4.442, 1.963], [1.923, 7.773, 4.318], [5.77, 1.11, 4.318], [3.846, 4.442, 4.318], [5.77, 7.773, 4.318], [9.616, 1.11, 4.318], [7.693, 4.442, 4.318], [-1.923, 7.773, 4.318], [1.923, 1.11, 4.318], [0.0, 4.442, 4.318], [3.846, 8.883, 5.104], [7.693, 2.221, 5.104], [5.77, 5.552, 5.104], [-3.846, 8.883, 5.104], [0.0, 2.221, 5.104], [-1.923, 5.552, 5.104], [0.0, 8.883, 5.104], [3.846, 2.221, 5.104], [1.923, 5.552, 5.104], [1.936, 5.562, 7.451], [0.025, 8.889, 7.454], [3.862, 2.245, 7.454], [7.689, 2.224, 7.452], [-1.916, 5.572, 7.465], [0.018, 2.223, 7.463], [-3.832, 8.896, 7.464], [5.797, 5.583, 7.473], [3.881, 8.9, 7.474], [9.622, 3.338, 8.191], [-1.903, 10.009, 8.205], [1.934, 3.354, 8.234], [0.022, 6.666, 8.237], [3.854, 6.672, 8.246], [1.953, 9.994, 8.235], [5.781, 3.368, 8.231], [-3.821, 6.696, 8.303], [-5.734, 10.006, 8.3], [9.622, 3.342, 10.524], [-1.835, 10.054, 10.538], [1.919, 3.344, 10.598], [0.007, 6.66, 10.602], [3.827, 6.66, 10.621], [1.95, 10.011, 10.588], [5.797, 3.373, 10.582], [-3.823, 6.736, 10.715], [-5.711, 9.989, 10.711], [-0.033, 4.428, 11.446], [7.746, 4.473, 11.4], [9.649, 1.154, 11.4], [5.812, 1.158, 11.418], [2.052, 1.15, 11.444], [-1.822, 7.882, 11.448], [1.913, 7.785, 11.478], [3.841, 4.442, 11.477], [5.706, 7.748, 11.565], [3.472, 6.453, 13.632], [-0.962, 8.944, 13.756], [3.412, 1.349, 13.75], [0.559, 6.397, 13.848], [1.966, 3.961, 13.835], [1.965, 8.948, 13.815], [-0.83, 3.973, 13.839], [4.884, 3.897, 13.804], [0.568, 1.358, 13.82], [-2.4, 6.481, 13.809], [9.166, 1.358, 13.846], [7.674, 3.932, 13.843], [4.918, 8.913, 13.911], [6.322, 6.478, 13.913], [6.258, 1.397, 14.044], [-3.884, 8.871, 14.057], [9.197, 3.09, 16.174], [0.521, 8.102, 16.209], [3.43, 3.06, 16.202], [1.987, 5.588, 16.155], [4.847, 5.586, 16.159], [3.414, 8.066, 16.152], [0.563, 3.116, 16.182], [-0.878, 5.592, 16.177], [10.646, 0.592, 16.197], [6.299, 8.083, 16.341], [7.76, 5.595, 16.201], [1.975, 0.58, 16.204], [-2.358, 8.079, 16.208], [6.3, 3.097, 16.268], [7.754, 0.574, 16.257], [4.848, 0.577, 16.279], [0.55, 9.752, 18.603], [3.432, 4.753, 18.556], [-5.221, 9.763, 18.613], [-2.328, 4.755, 18.573], [-0.884, 7.249, 18.587], [1.992, 2.27, 18.576], [4.873, 7.255, 18.598], [7.768, 2.264, 18.587], [-2.344, 9.745, 18.595], [0.548, 4.757, 18.574], [3.446, 9.745, 18.561], [6.322, 4.772, 18.575], [1.99, 7.25, 18.56], [4.881, 2.256, 18.596], [-3.767, 7.25, 18.614], [-0.894, 2.268, 18.576], [3.449, 1.42, 20.938], [0.553, 6.424, 20.948], [9.219, 1.432, 20.948], [6.342, 6.426, 20.959], [-3.767, 8.914, 20.98], [-0.885, 3.927, 20.961], [2.004, 8.918, 20.933], [4.899, 3.926, 20.922], [0.575, 1.434, 20.958], [-2.321, 6.419, 20.962], [6.319, 1.429, 20.975], [3.444, 6.409, 20.942], [-0.883, 8.914, 20.975], [1.996, 3.929, 20.92], [4.886, 8.921, 20.94], [7.784, 3.926, 20.957]]}}, {"contact_face": "(111)", "contact_strains_percent": [1.7, 1.7], "area_angstrom2": 89.7, "formula": "Al52Sc18Si114", "electron_barrier_eV": 0.64, "hole_barrier_eV": 0.48, "interface_energy_J_per_m2": 0.93, "k_mesh": [4, 4, 1], "largest_force_eV_per_angstrom": 0.037, "relaxation_settled": true, "thickest_mixed_layer_angstrom": 0.4, "contact_atoms": 70, "contact_atoms_over_3.6_angstrom_from_the_semiconductors": 42, "structure_from_the_learned_potential": {"lattice_angstrom": [[-1.923, 9.993, 0.0], [-7.693, -6.662, 0.0], [3.024, 3.559, 39.39]], "species": ["Al", "Al", "Al", "Al", "Al", "Al", "Al", "Al", "Al", "Sc", "Sc", "Sc", "Sc", "Si", "Al", "Al", "Al", "Al", "Al", "Al", "Al", "Al", "Sc", "Sc", "Si", "Si", "Si", "Si", "Si", "Si", "Si", "Si", "Si", "Si", "Si", "Si", "Si", "Si", "Si", "Si", "Si", "Si", "Si", "Si", "Si", "Si", "Si", "Si", "Si", "Si", "Si", "Si", "Si", "Si", "Si", "Si", "Si", "Si", "Si", "Si", "Si", "Si", "Si", "Si", "Si", "Si", "Si", "Si", "Si", "Si", "Si", "Si", "Si", "Si", "Si", "Si", "Si", "Si", "Si", "Si", "Si", "Si", "Si", "Si", "Si", "Si", "Si", "Si", "Si", "Si", "Si", "Si", "Si", "Si", "Si", "Si", "Si", "Si", "Si", "Si", "Si", "Si", "Si", "Si", "Si", "Si", "Si", "Si", "Si", "Si", "Si", "Si", "Si", "Si", "Si", "Si", "Si", "Si", "Si", "Si", "Si", "Si", "Si", "Si", "Si", "Si", "Si", "Si", "Si", "Si", "Si", "Si", "Si", "Si", "Si", "Si", "Sc", "Sc", "Al", "Al", "Al", "Al", "Al", "Al", "Al", "Al", "Si", "Sc", "Sc", "Sc", "Sc", "Al", "Al", "Al", "Al", "Al", "Al", "Al", "Al", "Al", "Al", "Al", "Al", "Al", "Al", "Al", "Sc", "Sc", "Sc", "Al", "Al", "Al", "Al", "Al", "Al", "Al", "Al", "Al", "Sc", "Sc", "Sc", "Al", "Al", "Al"], "cartesian_positions_angstrom": [[-2.425, 3.197, -16.257], [-5.365, 2.666, -16.25], [-3.42, 0.375, -16.238], [-7.237, -2.928, -16.135], [-1.48, 5.965, -16.133], [-4.383, -2.377, -16.096], [-8.222, 2.097, -16.096], [-7.268, 4.899, -16.097], [-3.407, 8.167, -16.09], [-6.297, -0.115, -16.168], [-0.551, 0.957, -16.145], [-4.348, 5.395, -16.154], [-3.729, 2.097, -14.059], [-7.614, -1.323, -14.041], [-0.888, 2.707, -13.827], [-1.885, -0.196, -13.803], [-6.554, 1.644, -13.815], [-2.665, 4.801, -13.791], [-5.696, 4.292, -13.798], [-4.676, -0.667, -13.792], [-8.496, 3.77, -13.765], [-4.738, 7.1, -13.773], [-1.726, 7.556, -13.674], [-5.714, -3.392, -13.575], [-5.718, -1.137, -11.496], [-7.662, 2.21, -11.489], [-7.654, -4.436, -11.48], [-5.762, 5.561, -11.49], [-1.892, -1.097, -11.427], [-1.984, 5.532, -11.432], [-3.831, 2.21, -11.401], [-7.691, -0.036, -10.701], [-9.58, 3.335, -10.623], [-5.744, 3.327, -10.61], [-5.75, -3.333, -10.61], [-1.908, 3.312, -10.59], [-3.83, -0.003, -10.581], [-3.855, 6.669, -10.594], [-7.688, 0.002, -8.301], [-9.603, 3.337, -8.25], [-5.78, 3.335, -8.247], [-1.902, 3.339, -8.236], [-5.765, -3.331, -8.241], [-3.834, -0.011, -8.229], [-3.854, 6.667, -8.232], [-5.77, 1.107, -7.473], [-1.914, 7.772, -7.475], [-3.843, 4.437, -7.466], [-7.684, -2.205, -7.465], [-1.914, 1.113, -7.461], [-7.688, 4.443, -7.454], [-3.846, -2.222, -7.448], [-7.693, -2.221, -5.104], [-1.923, 7.773, -5.104], [-5.77, 1.11, -5.104], [-7.693, 4.442, -5.104], [-1.923, 1.11, -5.104], [-3.846, 4.442, -5.104], [-3.846, -2.221, -5.104], [-5.77, -1.11, -4.318], [-7.693, 2.221, -4.318], [-3.846, 2.221, -4.318], [-5.77, 5.552, -4.318], [-7.693, -4.442, -4.318], [-1.923, 5.552, -4.318], [-1.923, -1.11, -4.318], [-5.77, -1.11, -1.963], [-7.693, 2.221, -1.963], [-3.846, 2.221, -1.963], [-5.77, 5.552, -1.963], [-7.693, -4.442, -1.963], [-1.923, 5.552, -1.963], [-1.923, -1.11, -1.963], [-3.846, 0.0, -1.178], [-5.77, 3.331, -1.178], [-1.923, 3.331, -1.178], [-3.846, 6.662, -1.178], [-5.77, -3.331, -1.178], [-7.693, 0.0, -1.178], [-1.923, 9.993, -1.178], [-3.846, 0.0, 1.178], [-5.77, 3.331, 1.178], [-1.923, 3.331, 1.178], [-3.846, 6.662, 1.178], [-5.77, -3.331, 1.178], [-7.693, 0.0, 1.178], [-1.923, 9.993, 1.178], [-1.923, 1.11, 1.963], [-3.846, 4.442, 1.963], [-7.693, -2.221, 1.963], [-1.923, 7.773, 1.963], [-3.846, -2.221, 1.963], [-5.77, 1.11, 1.963], [-7.693, 4.442, 1.963], [-1.923, 1.11, 4.318], [-3.846, 4.442, 4.318], [-7.693, -2.221, 4.318], [-1.923, 7.773, 4.318], [-3.846, -2.221, 4.318], [-5.77, 1.11, 4.318], [-7.693, 4.442, 4.318], [-7.693, -4.442, 5.104], [-1.923, 5.552, 5.104], [-5.77, -1.11, 5.104], [-7.693, 2.221, 5.104], [-1.923, -1.11, 5.104], [-3.846, 2.221, 5.104], [-5.77, 5.552, 5.104], [-5.769, 5.549, 7.448], [-1.926, -1.114, 7.457], [-1.931, 5.536, 7.462], [-7.704, 2.215, 7.463], [-5.774, -1.11, 7.466], [-3.846, 2.219, 7.473], [-7.703, -4.444, 7.475], [-5.761, -3.339, 8.23], [-5.783, 3.339, 8.226], [-3.85, 6.658, 8.242], [-7.715, -0.012, 8.239], [-3.838, -0.01, 8.248], [-1.936, 9.987, 8.258], [-1.928, 3.329, 8.295], [-5.793, 3.333, 10.575], [-5.761, -3.335, 10.59], [-7.706, 0.015, 10.594], [-3.867, 6.656, 10.612], [-3.881, 0.003, 10.609], [-0.042, -0.004, 10.637], [-1.927, 3.366, 10.689], [-5.794, 1.125, 11.407], [-7.636, -2.208, 11.431], [-7.726, 4.434, 11.429], [-1.965, 1.126, 11.474], [-3.851, -2.236, 11.487], [-3.902, 4.454, 11.485], [-1.963, 7.76, 11.484], [-3.88, 6.67, 13.568], [-7.861, -4.287, 13.67], [-4.854, -3.825, 13.765], [-1.076, -0.502, 13.771], [-4.912, 3.942, 13.787], [-7.702, 3.46, 13.794], [-6.919, -1.528, 13.794], [-3.888, -1.018, 13.805], [-3.02, 1.625, 13.808], [-8.697, 0.571, 13.826], [-1.966, 4.617, 14.044], [-5.854, 1.179, 14.066], [-5.238, -2.125, 16.15], [-3.291, 3.386, 16.156], [-9.031, 2.316, 16.147], [-6.179, -4.893, 16.087], [-2.314, -1.624, 16.092], [-5.203, 5.652, 16.089], [-1.361, 1.176, 16.092], [-8.109, -2.685, 16.13], [-2.35, 6.2, 16.139], [-6.166, 2.906, 16.236], [-4.216, 0.602, 16.251], [-7.162, 0.073, 16.256], [-5.519, -0.478, 18.544], [-7.44, -6.015, 18.495], [-3.607, 5.089, 18.488], [-6.484, -3.243, 18.514], [-2.635, 7.863, 18.507], [-4.551, 2.316, 18.546], [-8.423, -1.038, 18.519], [-2.614, 0.074, 18.531], [-6.491, 4.554, 18.524], [-3.597, -2.687, 18.492], [-7.454, 1.76, 18.54], [-1.676, 2.853, 18.498], [-8.732, 0.654, 20.842], [-2.953, 1.748, 20.892], [-4.889, -3.802, 20.89], [-2.011, 4.518, 20.84], [-3.926, -1.03, 20.88], [-7.77, 3.414, 20.873], [-3.946, 6.758, 20.857], [-5.831, 1.208, 20.873], [-7.765, -4.382, 20.863], [-6.796, -1.59, 20.852], [-1.039, -0.474, 20.898], [-4.886, 3.981, 20.888]]}, "structure_relaxed_in_r2scan": {"lattice_angstrom": [[-1.923, 9.993, 0.0], [-7.693, -6.662, 0.0], [3.04, 3.559, 39.368]], "species": ["Al", "Al", "Al", "Al", "Al", "Al", "Al", "Al", "Al", "Sc", "Sc", "Sc", "Sc", "Si", "Al", "Al", "Al", "Al", "Al", "Al", "Al", "Al", "Sc", "Sc", "Si", "Si", "Si", "Si", "Si", "Si", "Si", "Si", "Si", "Si", "Si", "Si", "Si", "Si", "Si", "Si", "Si", "Si", "Si", "Si", "Si", "Si", "Si", "Si", "Si", "Si", "Si", "Si", "Si", "Si", "Si", "Si", "Si", "Si", "Si", "Si", "Si", "Si", "Si", "Si", "Si", "Si", "Si", "Si", "Si", "Si", "Si", "Si", "Si", "Si", "Si", "Si", "Si", "Si", "Si", "Si", "Si", "Si", "Si", "Si", "Si", "Si", "Si", "Si", "Si", "Si", "Si", "Si", "Si", "Si", "Si", "Si", "Si", "Si", "Si", "Si", "Si", "Si", "Si", "Si", "Si", "Si", "Si", "Si", "Si", "Si", "Si", "Si", "Si", "Si", "Si", "Si", "Si", "Si", "Si", "Si", "Si", "Si", "Si", "Si", "Si", "Si", "Si", "Si", "Si", "Si", "Si", "Si", "Si", "Si", "Si", "Si", "Sc", "Sc", "Al", "Al", "Al", "Al", "Al", "Al", "Al", "Al", "Si", "Sc", "Sc", "Sc", "Sc", "Al", "Al", "Al", "Al", "Al", "Al", "Al", "Al", "Al", "Al", "Al", "Al", "Al", "Al", "Al", "Sc", "Sc", "Sc", "Al", "Al", "Al", "Al", "Al", "Al", "Al", "Al", "Al", "Sc", "Sc", "Sc", "Al", "Al", "Al"], "cartesian_positions_angstrom": [[-2.444, 3.191, -16.237], [-5.358, 2.651, -16.257], [-3.421, 0.381, -16.246], [-7.256, -2.93, -16.117], [-1.491, 5.952, -16.116], [-4.378, -2.37, -16.099], [-8.218, 2.094, -16.09], [-7.265, 4.881, -16.089], [-3.415, 8.177, -16.086], [-6.298, -0.143, -16.16], [-0.551, 0.964, -16.137], [-4.356, 5.394, -16.171], [-3.752, 2.085, -14.066], [-7.657, -1.31, -14.022], [-0.935, 2.697, -13.802], [-1.886, -0.156, -13.802], [-6.537, 1.598, -13.822], [-2.727, 4.8, -13.792], [-5.662, 4.285, -13.802], [-4.67, -0.649, -13.794], [-8.481, 3.758, -13.756], [-4.726, 7.095, -13.796], [-1.733, 7.558, -13.671], [-5.727, -3.379, -13.574], [-5.704, -1.121, -11.494], [-7.674, 2.236, -11.502], [-7.686, -4.42, -11.469], [-5.76, 5.552, -11.504], [-1.892, -1.111, -11.426], [-1.98, 5.525, -11.437], [-3.817, 2.202, -11.416], [-7.681, -0.027, -10.716], [-9.591, 3.344, -10.621], [-5.736, 3.314, -10.611], [-5.753, -3.332, -10.618], [-1.925, 3.318, -10.56], [-3.816, -0.001, -10.562], [-3.853, 6.659, -10.592], [-7.686, 0.004, -8.308], [-9.611, 3.342, -8.247], [-5.784, 3.336, -8.251], [-1.906, 3.345, -8.22], [-5.763, -3.33, -8.241], [-3.835, -0.013, -8.22], [-3.856, 6.663, -8.231], [-5.77, 1.108, -7.474], [-1.914, 7.772, -7.48], [-3.849, 4.439, -7.461], [-7.683, -2.202, -7.465], [-1.917, 1.117, -7.455], [-7.692, 4.442, -7.456], [-3.843, -2.222, -7.446], [-7.693, -2.221, -5.104], [-1.923, 7.773, -5.104], [-5.77, 1.11, -5.104], [-7.693, 4.442, -5.104], [-1.923, 1.11, -5.104], [-3.846, 4.442, -5.104], [-3.846, -2.221, -5.104], [-5.77, -1.11, -4.318], [-7.693, 2.221, -4.318], [-3.846, 2.221, -4.318], [-5.77, 5.552, -4.318], [-7.693, -4.442, -4.318], [-1.923, 5.552, -4.318], [-1.923, -1.11, -4.318], [-5.77, -1.11, -1.963], [-7.693, 2.221, -1.963], [-3.846, 2.221, -1.963], [-5.77, 5.552, -1.963], [-7.693, -4.442, -1.963], [-1.923, 5.552, -1.963], [-1.923, -1.11, -1.963], [-3.846, 0.0, -1.178], [-5.77, 3.331, -1.178], [-1.923, 3.331, -1.178], [-3.846, 6.662, -1.178], [-5.77, -3.331, -1.178], [-7.693, 0.0, -1.178], [-1.923, 9.993, -1.178], [-3.846, 0.0, 1.178], [-5.77, 3.331, 1.178], [-1.923, 3.331, 1.178], [-3.846, 6.662, 1.178], [-5.77, -3.331, 1.178], [-7.693, 0.0, 1.178], [-1.923, 9.993, 1.178], [-1.923, 1.11, 1.963], [-3.846, 4.442, 1.963], [-7.693, -2.221, 1.963], [-1.923, 7.773, 1.963], [-3.846, -2.221, 1.963], [-5.77, 1.11, 1.963], [-7.693, 4.442, 1.963], [-1.923, 1.11, 4.318], [-3.846, 4.442, 4.318], [-7.693, -2.221, 4.318], [-1.923, 7.773, 4.318], [-3.846, -2.221, 4.318], [-5.77, 1.11, 4.318], [-7.693, 4.442, 4.318], [-7.693, -4.442, 5.104], [-1.923, 5.552, 5.104], [-5.77, -1.11, 5.104], [-7.693, 2.221, 5.104], [-1.923, -1.11, 5.104], [-3.846, 2.221, 5.104], [-5.77, 5.552, 5.104], [-5.772, 5.55, 7.446], [-1.924, -1.114, 7.457], [-1.933, 5.532, 7.463], [-7.702, 2.211, 7.457], [-5.769, -1.111, 7.461], [-3.848, 2.22, 7.474], [-7.702, -4.444, 7.48], [-5.759, -3.336, 8.232], [-5.784, 3.34, 8.22], [-3.852, 6.657, 8.24], [-7.711, -0.017, 8.223], [-3.833, -0.009, 8.25], [-1.93, 9.979, 8.254], [-1.93, 3.326, 8.3], [-5.801, 3.323, 10.563], [-5.761, -3.334, 10.595], [-7.692, 0.005, 10.566], [-3.861, 6.653, 10.616], [-3.882, 0.01, 10.608], [-0.027, -0.018, 10.633], [-1.933, 3.353, 10.702], [-5.799, 1.122, 11.417], [-7.638, -2.205, 11.438], [-7.721, 4.435, 11.435], [-1.95, 1.098, 11.493], [-3.849, -2.23, 11.501], [-3.908, 4.44, 11.488], [-1.934, 7.741, 11.481], [-3.872, 6.666, 13.576], [-7.862, -4.278, 13.668], [-4.872, -3.817, 13.796], [-1.102, -0.484, 13.762], [-4.926, 3.93, 13.787], [-7.711, 3.434, 13.804], [-6.868, -1.517, 13.796], [-3.933, -1.0, 13.805], [-3.055, 1.674, 13.818], [-8.662, 0.586, 13.807], [-1.932, 4.6, 14.023], [-5.845, 1.198, 14.069], [-5.238, -2.116, 16.175], [-3.296, 3.42, 16.154], [-9.042, 2.314, 16.146], [-6.18, -4.899, 16.087], [-2.326, -1.603, 16.09], [-5.217, 5.648, 16.099], [-1.373, 1.186, 16.091], [-8.103, -2.672, 16.119], [-2.337, 6.208, 16.121], [-6.173, 2.898, 16.25], [-4.239, 0.627, 16.26], [-7.152, 0.087, 16.239], [-5.528, -0.461, 18.54], [-7.441, -6.018, 18.482], [-3.606, 5.085, 18.492], [-6.491, -3.236, 18.503], [-2.628, 7.869, 18.504], [-4.561, 2.307, 18.535], [-8.428, -1.032, 18.484], [-2.621, 0.078, 18.518], [-6.493, 4.559, 18.521], [-3.603, -2.679, 18.491], [-7.444, 1.758, 18.536], [-1.682, 2.859, 18.493], [-8.72, 0.635, 20.834], [-2.948, 1.748, 20.877], [-4.884, -3.801, 20.892], [-1.993, 4.529, 20.836], [-3.928, -1.033, 20.87], [-7.757, 3.411, 20.87], [-3.935, 6.756, 20.851], [-5.819, 1.206, 20.889], [-7.754, -4.384, 20.851], [-6.803, -1.584, 20.837], [-1.03, -0.478, 20.882], [-4.873, 3.976, 20.876]]}}], "notes_on_the_results": {"notes": ["the search could add or remove atoms at the chemical potentials given, as if from a reservoir, and the interface energy includes what that gained; had the two crystals been their only source, with pure elements left over, the same cells would give 1.02 J/m², or less if those elements reacted in turn"]}, "run_times": ["structure search with the learned potential PET-MAD, 3 runs (184 to 240 atoms): 688 to 887 s each on 16 vCPUs (AMD EPYC).", "r²SCAN relaxation in our DFT code, 3 runs (184 to 240 atoms): 122 to 302 s each on 16 vCPUs (AMD EPYC).", "r²SCAN single point in our DFT code (184 atoms): 502 s on 16 vCPUs (AMD EPYC).", "r²SCAN single point in our DFT code (240 atoms): 194 s on 60 vCPUs (Intel Xeon).", "r²SCAN single point in our DFT code (184 atoms): 163 s on 16 vCPUs (AMD EPYC)."]}